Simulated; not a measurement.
{"formula": "RbLiMg(BH4)4", "space_group": "Aea2", "property": "refractive index and optical absorption", "method": {"name": "r²SCAN by independent particles, moved to HSE06's gap, without excitons, local fields, phonons or spin–orbit coupling", "program": "dft", "known_error": "In our tests on 54 crystals with direct gaps over 1.2 eV, it missed the refractive index measured below the gap by 3% on average, while Abbe numbers were about a quarter too high, and absorption near the edge was often only half the measured."}, "notes": ["The onsets share the error of HSE06's gap. In our tests on 19 crystals other than halides to which it gave over 6 eV, HSE06 missed the measured gap, mostly an edge of absorption, by 0.65 eV on average, and was usually too narrow.", "Coordinates of k are in the reciprocal axes of the conventional cell.", "The remaining notes are on the crystal's structure and ground state.", "The gap in r²SCAN is typically 20 to 30% too narrow, by our tests."], "values": {"refractive_index_at_long_wavelengths": 1.54, "electronic_permittivity": 2.36, "refractive_index_at_589_nm": 1.55, "refractive_index_at_589_nm_by_polarisation": {"along a": 1.56, "along b": 1.54, "along c": 1.55}, "birefringence_at_long_wavelengths": 0.02, "birefringence_at_589_nm": 0.022, "abbe_number": 51, "onset_of_direct_absorption_at_1_per_μm_eV": 8.18, "onset_above_band_gap_eV": 0.41, "onset_of_direct_absorption_at_10_per_μm_eV": 8.47, "direct_absorption_at_589_nm_per_μm": 0, "efficiency_of_an_ideal_solar_cell_0.5_μm_thick_by_direct_absorption_percent": 0.0}, "structure": {"cell": {"a": 8.124, "b": 9.374, "c": 12.34}, "sites": [["Rb", "4a", 0, 0, 0.0033], ["Li", "4a", 0, 0, 0.3602], ["Mg", "4a", 0, 0, 0.6449], ["B", "8b", 0.1064, 0.1669, 0.5088], ["B", "8b", 0.2444, 0.4976, 0.2565], ["H", "8b", 0.019, 0.1971, 0.5872], ["H", "8b", 0.0248, 0.1887, 0.4278], ["H", "8b", 0.1369, 0.5679, 0.7292], ["H", "8b", 0.1481, 0.0412, 0.5118], ["H", "8b", 0.2148, 0.4099, 0.1851], ["H", "8b", 0.1309, 0.0822, 0.7714], ["H", "8b", 0.2281, 0.2403, 0.5118], ["H", "8b", 0.2653, 0.4292, 0.3387]], "relaxed_in": "r²SCAN", "starting_structure": "a calculated one from the Materials Project"}, "ground_state": {"method": "r²SCAN", "program": "dft", "energy_above_hull_meV_per_atom": 0, "magnetic_order": "none"}, "notes_on_the_results": {"notes": ["Every transition is moved up by 0.83 eV, which makes the least direct gap 7.85 eV, as in HSE06. The band gap in HSE06 is 7.77 eV, and without phonons nothing is absorbed between the two.", "The transition across r²SCAN's least direct gap, at the zone-boundary point k = (0, 0, 1), is forbidden or nearly so: its Kane energy 2|p|²/m is under 0.01 eV. The first transition at that point whose mean Kane energy is 1 eV or more lies 0.52 eV higher.", "Direct absorption that is under 1 per μm, but can still matter in a thick piece, begins at the least direct gap of 7.85 eV.", "Some polarisation reaches 1 per μm at 8.17 eV, and at 8.29 eV all of them do, a spread of 0.12 eV. By axis, it is first reached at 8.17 eV along a, 8.29 eV along b and 8.18 eV along c.", "Up to 15 eV, the mean ε₂, smoothed by 0.1 eV, has a peak of 5.0 at 10.2 eV."]}, "run_times": {"this_property": ["HSE06 single point with band energies (46 atoms, 3×3×3 k-mesh, bands at 5 k-points): 34 s on 16 vCPUs (Intel Xeon).", "r²SCAN single point with independent-particle optics (46 atoms, 36 k-points, 18-point k-mesh for the optics, 177 bands, k·p interpolation between the k-points): 2.9 min on 4 vCPUs (Intel Xeon).", "r²SCAN single point with independent-particle optics (46 atoms, 36 k-points, 1 k-point for the optics, 88 empty bands): 17 s on 16 vCPUs (Intel Xeon).", "Together these used 25 vCPU-minutes."]}}